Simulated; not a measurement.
{"formula": "C13H15ClN4O3", "space_group": "P1", "property": "refractive index and optical absorption", "method": {"name": "r²SCAN+rVV10 by independent particles, moved to HSE06's gap, without excitons, local fields, phonons or spin–orbit coupling", "program": "dft", "known_error": "In our tests on three crystals of molecules or rare-gas atoms the refractive index was 6 to 9% too high, partly because their relaxed cells are denser than the measured ones."}, "notes": ["Local fields, which are strong in a molecule or a molecular ion, would lower the index most along its bonds, and can halve the birefringence, though they hardly changed a carbonate's.", "The onsets rest on HSE06's gap, which is too narrow in such crystals, and leave out excitons, which lower a real edge and so take back much of that error, or reverse it. In our two tests, that gap lay 0.3 and 0.4 eV above the measured edge of absorption.", "The remaining notes are on the crystal's structure and ground state.", "In a crystal of molecules, the gap in r²SCAN+rVV10 was typically 35 to 45% narrower than by G₀W₀ in our tests."], "values": {"refractive_index_at_long_wavelengths": 1.67, "electronic_permittivity": 2.78, "refractive_index_at_589_nm": 1.7, "refractive_index_at_589_nm_by_polarisation": {"at 21° from a": 1.53, "at 35° from c": 1.77, "at 49° from b": 1.78}, "birefringence_at_long_wavelengths": 0.223, "birefringence_at_589_nm": 0.245, "abbe_number": 33, "onset_of_direct_absorption_at_1_per_μm_eV": 4.62, "onset_above_band_gap_eV": 0.05, "onset_of_direct_absorption_at_10_per_μm_eV": 4.95, "direct_absorption_at_589_nm_per_μm": 0, "efficiency_of_an_ideal_solar_cell_0.5_μm_thick_by_direct_absorption_percent": 0.0}, "structure": {"cell": {"a": 6.806, "b": 8.64, "c": 12.555, "alpha": 76.6, "beta": 79.82, "gamma": 75.87}, "sites": [["C", "1a", 0, 0, 0], ["C", "1a", 0.003, 0.0061, 0.7151], ["C", "1a", 0.0652, 0.6883, 0.2405], ["C", "1a", 0.1777, 0.7112, 0.0315], ["C", "1a", 0.2156, 0.9835, 0.0296], ["C", "1a", 0.2213, 0.4492, 0.3015], ["C", "1a", 0.2662, 0.4747, 0.1855], ["C", "1a", 0.3083, 0.2963, 0.3566], ["C", "1a", 0.3317, 0.8226, -0.0016], ["C", "1a", 0.4241, 0.7502, 0.5183], ["C", "1a", 0.4499, 0.2248, 0.1905], ["C", "1a", 0.5392, 0.5798, 0.5023], ["C", "1a", 0.552, 0.679, 0.2918], ["C", "1a", 0.5914, 0.8457, 0.5093], ["C", "1a", 0.6093, 0.5338, 0.8451], ["C", "1a", 0.6764, 0.048, 0.8451], ["C", "1a", 0.7111, 0.4295, 0.3514], ["C", "1a", 0.7348, 0.5505, 0.5575], ["C", "1a", 0.7379, 0.4721, 0.2351], ["C", "1a", 0.7517, 0.5516, 0.7388], ["C", "1a", 0.757, 0.72, 0.5684], ["C", "1a", 0.8624, 0.3523, 0.1828], ["C", "1a", 0.8977, 0.1814, 0.3513], ["C", "1a", 0.9068, 0.9911, 0.8337], ["C", "1a", 0.9771, 0.4947, 0.753], ["C", "1a", 0.9755, 0.8255, 0.0015], ["H", "1a", 0.0175, 0.5687, 0.802], ["H", "1a", 0.0707, 0.5078, 0.6724], ["H", "1a", 0.1211, 0.0613, 0.1705], ["H", "1a", 0.169, 0.9715, 0.7115], ["H", "1a", 0.2164, 0.6129, 0.9856], ["H", "1a", 0.2774, 0.088, 0.9812], ["H", "1a", 0.309, 0.8089, 0.4628], ["H", "1a", 0.3451, 0.7373, 0.6026], ["H", "1a", 0.3693, 0.8403, 0.9089], ["H", "1a", 0.4714, 0.7723, 0.0367], ["H", "1a", 0.4543, 0.4856, 0.543], ["H", "1a", 0.4522, 0.5778, 0.8265], ["H", "1a", 0.4568, 0.7981, 0.2938], ["H", "1a", 0.5407, 0.1288, 0.149], ["H", "1a", 0.5381, 0.9489, 0.5514], ["H", "1a", 0.5816, 0.9962, 0.3668], ["H", "1a", 0.6109, 0.9739, 0.8072], ["H", "1a", 0.6135, 0.0362, 0.9321], ["H", "1a", 0.63, 0.4067, 0.8871], ["H", "1a", 0.64, 0.6041, 0.8995], ["H", "1a", 0.6354, 0.1751, 0.804], ["H", "1a", 0.8686, 0.4854, 0.512], ["H", "1a", 0.8421, 0.7901, 0.0555], ["H", "1a", 0.9093, 0.7442, 0.5359], ["H", "1a", 0.8809, 0.0646, 0.0548], ["H", "1a", 0.9622, 0.0607, 0.3946], ["H", "1a", 0.9492, 0.9261, 0.6763], ["H", "1a", 0.9578, 0.1313, 0.671], ["H", "1a", 0.9691, 0.8084, 0.2354], ["H", "1a", 1.0094, 0.3667, 0.7936], ["O", "1a", 0.2188, 0.9693, 0.144], ["O", "1a", 0.6757, 0.897, 0.3987], ["O", "1a", 0.6984, 0.4652, 0.6676], ["O", "1a", 0.7094, 0.7179, 0.6835], ["O", "1a", 0.9643, 0.8257, 0.8894], ["O", "1a", 0.9948, 0.0808, 0.8881], ["N", "1a", 0.0956, 0.5847, 0.3339], ["N", "1a", 0.1649, 0.63, 0.148], ["N", "1a", 0.3791, 0.3668, 0.1273], ["N", "1a", 0.4212, 0.1848, 0.3015], ["N", "1a", 0.5928, 0.5657, 0.386], ["N", "1a", 0.6359, 0.6282, 0.1999], ["N", "1a", 0.7865, 0.2866, 0.4121], ["N", "1a", 0.9401, 0.2079, 0.2405], ["Cl", "1a", 0.2696, 0.2461, 0.4987], ["Cl", "1a", 0.9232, 0.3878, 0.0417]], "relaxed_in": "r²SCAN+rVV10", "starting_structure": "a measured one from the Crystallography Open Database"}, "ground_state": {"method": "r²SCAN+rVV10", "program": "dft", "energy_above_hull_meV_per_atom": 264, "magnetic_order": "none"}, "notes_on_the_results": {"notes": ["Every transition is moved up by 1.16 eV, which makes the least direct gap 4.59 eV, as in HSE06. The band gap in HSE06 is 4.57 eV, and without phonons nothing is absorbed between the two.", "The transition across r²SCAN+rVV10's least direct gap, at Γ, is forbidden or nearly so: its Kane energy 2|p|²/m is under 0.01 eV. The first transition at that point whose mean Kane energy is 1 eV or more lies 1.31 eV higher.", "Some polarisation reaches 1 per μm at 4.60 eV, and at 4.89 eV all of them do, a spread of 0.29 eV. The first polarisation lies at 40° from b and the last at 9° from a, 82° apart.", "Up to 12 eV, the mean ε₂, smoothed by 0.1 eV, has 6 peaks, of which the lowest in energy and the most prominent are 2.2 at 5.3 eV, 2.1 at 6.1 eV, 2.1 at 6.9 eV and 1.3 at 9.0 eV."]}, "run_times": {"this_property": ["HSE06 single point with band energies (72 atoms, 12 k-points, bands at 6 k-points): 51 s on 32 vCPUs (Intel Xeon).", "r²SCAN+rVV10 single point with independent-particle optics (72 atoms, 24 k-points, 282 bands, k·p interpolation between the k-points): 97 s on 16 vCPUs (Intel Xeon).", "r²SCAN+rVV10 single point with independent-particle optics (72 atoms, 24 k-points, 1 k-point for the optics, 100 empty bands): 69 s on 16 vCPUs (Intel Xeon).", "Together these used 71 vCPU-minutes."]}}